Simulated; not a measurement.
{"formula": "TiP2S6", "space_group": "Fdd2", "property": "dielectric response", "method": {"name": "r²SCAN perturbation theory for the field, and r²SCAN+rVV10 finite displacements for the vibrations, at 0 K", "program": "dft", "known_error": "In our tests against measurements, in r²SCAN, electronic permittivities over 5, in transition metals' compounds, were typically 16% too high (12 crystals), and static ones under 20 in those compounds were 13% off (10, mostly measured at room temperature)."}, "notes": ["The indices and the reflectance, at normal incidence, hold well below the gap and above the vibrations, and the polarisability is by Clausius and Mossotti's relation. A single permittivity is a mean over directions, and the single index and the reflectance follow from the mean electronic permittivity. The principal indices are listed lowest first, and the birefringence is their spread.", "Tensors have x along a and y in the plane of a and b, and a Born tensor is that of the atom at its site's listed position, with a row for each direction of the field. An element's sites are numbered in the structure's order.", "The listed frequencies are harmonic, at Γ and transverse, with each degenerate set given once. Stability away from Γ wasn't calculated.", "The static permittivity is for a cell that keeps its shape, so it leaves out any part from a piezoelectric strain.", "The remaining notes are on the crystal's structure and ground state.", "The gap in r²SCAN+rVV10 is typically 20 to 30% too narrow, by our tests."], "caution": "Some of these results are doubtful; see the notes after them.", "structure": {"cell": {"a": 7.629, "b": 11.147, "c": 21.025}, "sites": [["Ti", "8a", 0, 0, 0], ["P", "16b", 0.112, 0.0626, 0.1625], ["S", "16b", 0.013, 0.23, 0.1722], ["S", "16b", 0.0182, 0.2178, 0.9879], ["S", "16b", 0.0182, 0.2713, 0.329]], "relaxed_in": "r²SCAN+rVV10", "starting_structure": "a calculated one from the Materials Project"}, "values": {"static_permittivity": 10.1, "electronic_permittivity": 5.89, "ionic_permittivity": 4.16, "refractive_index": 2.43, "principal_refractive_indices": [2.14, 2.39, 2.718], "birefringence": 0.578, "reflectance_below_the_gap": 0.173, "electronic_polarisability_Å3_per_formula_unit": 33.1, "static_permittivity_tensor": [[6.78, 0, 0], [0, 9.43, 0], [0, 0, 14.0]], "electronic_permittivity_tensor": [[4.58, 0, 0], [0, 5.71, 0], [0, 0, 7.39]], "born_charges_e": [{"site": "Ti", "mean": 4.31, "tensor": [[3.3, -1.2, 0], [-0.77, 4.19, 0], [0, 0, 5.45]]}, {"site": "P", "mean": 2.34, "tensor": [[1.03, 0.82, 1.22], [0.53, 2.18, 1.61], [-0.68, 1.67, 3.8]]}, {"site": "S1", "mean": -1.41, "tensor": [[-0.95, -0.61, -0.74], [-0.47, -1.64, -0.85], [-0.52, -0.96, -1.63]]}, {"site": "S2", "mean": -1.4, "tensor": [[-0.77, 0.53, -0.66], [0.52, -1.91, 0.62], [-0.6, 0.78, -1.53]]}, {"site": "S3", "mean": -1.68, "tensor": [[-0.96, 0.19, 0.51], [0.45, -0.72, -0.5], [0.64, -0.55, -3.37]]}], "infrared_active_frequencies_cm-1": [37, 57, 84, 87, 97, 98, 109, 136, 136, 146, 157, 165, 181, 187, 214, 217, 226, 238, 241, 250, 269, 275, 284, 292, 297, 322, 326, 331, 391, 452, 456, 551, 574, 578, 589, 599, 606, 607], "permittivity_that_each_adds": [0.02, 0.01, 0.0, 0.01, 0.01, 0.01, 0.13, 0.03, 0.04, 0.05, 0.12, 0.03, 0.01, 0.33, 0.0, 0.0, 0.02, 0.04, 0.63, 0.01, 0.0, 0.74, 0.43, 0.83, 0.14, 0.02, 0.05, 0.03, 0.06, 0.01, 0.01, 0.08, 0.07, 0.01, 0.11, 0.07, 0.01, 0.01], "other_optical_frequencies_cm-1": [102, 135, 140, 179, 188, 196, 275, 295, 347, 393, 563, 596, 624], "highest_polar_longitudinal_frequency_cm-1": 623}, "ground_state": {"method": "r²SCAN+rVV10", "program": "dft", "energy_above_hull_meV_per_atom": 0, "magnetic_order": "none"}, "notes_on_the_results": {"notes": ["Of the 4.16 that the ions add to the mean permittivity, 0.83 comes from the vibration at 292 cm⁻¹ (kinetic energy 68% S and 30% Ti), 0.74 from that at 275 cm⁻¹ (65% S and 29% P) and 0.63 from that at 241 cm⁻¹ (85% S and 14% Ti). The lowest vibration that adds 0.1 or more is at 109 cm⁻¹ (56% S, 29% Ti and 15% P), and adds 0.13. The polar vibrations' mean frequency, weighted by what each adds and taken over inverse squares, is 236 cm⁻¹. That leaves out those under 109 cm⁻¹, which together add only 0.05.", "The lowest optical vibration's kinetic energy is 73% S and 19% P, and the highest one's 62% P and 38% S.", "The stiffness against its softest strain is too small, or too uncertain, to tell whether the structure is mechanically stable.", "The remaining notes are on the crystal's structure and ground state.", "The crystal's relaxation began in space group P1 with 18 atoms in the primitive cell, and ended within 0.03 Å of the higher symmetry of space group Fdd2.", "Learned potentials relaxed some other structures of this formula and put them higher, and DFT didn't calculate them, so one may still be lower."]}, "run_times": {"this_property": ["r²SCAN+rVV10 finite-difference Γ-point phonons with their ground state (18 atoms, 48 k-points): 5.1 min on 16 vCPUs (AMD EPYC).", "r²SCAN DFPT permittivity and Born charges with their ground state (18 atoms, 48 k-points, further k-points of its own for the field's response): 30 s on 16 vCPUs (AMD EPYC).", "Together these used 90 vCPU-minutes."]}}